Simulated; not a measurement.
{"formula": "Ti3Ni2Ga4", "space_group": "C2/m", "property": "relaxed structure and formation energy", "method": {"name": "r²SCAN", "program": "dft", "known_error": "On magnetic metals in our tests, it missed measured formation enthalpies by 0.08 eV per atom and volumes by 2% on average. Its competing phases and elements may have used any of our builds. Put on one zero, their energies agreed within 0.13 meV per atom in nine of ten, but about one magnetic run in fifty ended in another state."}, "notes": ["A learned potential took the relaxation's first steps, and DFT finished it. No distortion of lower symmetry was looked for, except any that an order of spins or orbitals brings, so the crystal may be unstable against one.", "The hull is built from a list of measured and predicted phases of these elements, in the same method. Most of those were relaxed by a learned potential and then loosely by DFT, which in a few left the potential's cell as it was.", "In our tests the cohesive energies of 22 transition metals missed by 0.4 eV per atom on average, and a compound carries its elements' errors in proportion.", "The states at the Fermi level are averaged over about 0.1 eV.", "A label such as Ti1 counts that element's sites, in the structure's order.", "The formation energy is relative to ω-Ti (lower in r²SCAN than its usual form), ferromagnetic fcc Ni and α-Ga.", "Our list of phases has no other structure of this formula, so none was compared."], "caution": "Some of these results are doubtful; see the notes after them.", "structure": {"cell": {"a": 9.211, "b": 4.17, "c": 7.746, "beta": 120.07}, "sites": [["Ti", "2a", 0, 0, 0], ["Ti", "4i", 0.3389, 0, 0.3291], ["Ni", "4i", 0.3918, 0, 0.723], ["Ga", "4i", 0.0848, 0, 0.4102], ["Ga", "4i", 0.3055, 0, 0.9629]], "relaxed_in": "r²SCAN", "before_relaxation": {"source": "a calculated one from the Alexandria database", "space_group": "C2/m", "cell": {"a": 9.26, "b": 4.22, "c": 7.845, "beta": 120.93}, "sites": [["Ti", "2a", 0, 0, 0], ["Ti", "4i", 0.3396, 0, 0.3278], ["Ni", "4i", 0.3922, 0, 0.7234], ["Ga", "4i", 0.0853, 0, 0.4098], ["Ga", "4i", 0.3049, 0, 0.9614]]}}, "values": {"formation_energy_eV_per_atom": -0.53, "energy_above_hull_meV_per_atom": 18, "cohesive_energy_eV_per_atom": 4.39, "band_gap_eV": 0.0, "states_at_fermi_level_per_eV_per_atom": 0.49, "unenhanced_sommerfeld_coefficient_mJ_per_K2_per_mol_of_atoms": 1.15, "density_g_per_cm3": 6.96, "volume_Å3_per_atom": 14.31, "magnetic_order": "ferromagnetic", "kind_of_order_is_decided_in_this_method": false, "net_moment_μB_per_formula_unit": 1.93, "dimensions_of_bonding": 3, "is_polar": false, "nearest_neighbours_Å": {"Ni–Ga": 2.36, "Ti–Ga": 2.67}, "neighbours": {"Ti1": "8 Ga (4 at 2.67, 2 at 2.87 and 2 at 2.97 Å), 4 Ni at 2.79 Å and 2 Ti at 2.88 Å", "Ti2": "8 Ga at 2.70 to 2.91 Å, 4 Ni (1 at 2.70, 1 at 2.84 and 2 at 2.86 Å) and 2 Ti at 2.82 and 2.88 Å", "Ni": "5 Ga at 2.36 to 2.65 Å and 6 Ti at 2.70 to 2.86 Å", "Ga1": "3 Ni (2 at 2.38 and 1 at 2.65 Å), 1 Ga at 2.56 Å and 6 Ti at 2.71 to 2.91 Å", "Ga2": "2 Ni at 2.36 and 2.63 Å, 2 Ga at 2.51 Å and 6 Ti at 2.67 to 2.97 Å"}, "shortest_distances_of_other_pairs_Å": {"Ni–Ni": 3.72}, "lowest_mixture_of_other_formulas": [{"formula": "TiNiGa", "space_group": "P-62m", "share_of_atoms": 0.667, "formation_energy_eV_per_atom": -0.58, "structure_is_from": "the Materials Project"}, {"formula": "TiGa2", "space_group": "I4_1/amd", "share_of_atoms": 0.333, "formation_energy_eV_per_atom": -0.483, "structure_is_from": "the Materials Project"}], "energy_above_that_mixture_meV_per_atom": 18}, "notes_on_the_results": {"notes": ["The relaxed crystal is itself among the listed phases, one from Alexandria.", "The magnetic order is undecided, since the lowest states are too close to rank with confidence. DFT often gives a metal weak moments that the real one lacks, so this one's may not be real."]}, "run_times": {"relaxation_and_ground_state": ["The learned potential PET-OMat, first guess at the structure, which DFT may not use (9 atoms): 13 s on 4 vCPUs (AMD EPYC).", "r²SCAN single point, 13 runs (9 atoms): from 13 s (72 k-points, spin-polarised) to 48 s (240 k-points, spin-polarised, light settings) on 4 vCPUs (AMD EPYC), summing to 6.0 min.", "r²SCAN single point, 28 runs: from 10 s (18 atoms, 120 k-points, spin-polarised, light settings) to 66 s (18 atoms, 360 k-points, spin-polarised) on 16 vCPUs (AMD EPYC), summing to 9.8 min.", "r²SCAN relaxation, 8 runs: from 8 s (9 atoms, 324 k-points, spin-polarised, 2 steps) to 63 s (18 atoms, 160 k-points, spin-polarised, 5 steps) on 16 vCPUs (AMD EPYC), summing to 3.8 min.", "r²SCAN single point with band energies (9 atoms, 768 k-points, bands at 477 k-points, spin-polarised): 33 s on 16 vCPUs (AMD EPYC).", "Together these used 4.2 vCPU-hours."]}}